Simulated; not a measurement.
{"material": "amorphous SiO₂/largely crystalline HfO₂ with an oxide layer of 75% Mo and 25% Ge", "family": "dipole layers between amorphous silica and largely crystalline hafnia", "design": {"dopant": "Ge", "codopant": "Mo", "share": 75}, "added_cations_1e14_per_cm2": {"Ge": 1.81, "Mo": 5.44}, "method": "Learned potentials made this structure. NEP89 quenched the two films, and PET-MAD relaxed them, and then, with every mass set to 25 u, melted the middle of the stack at 5000 K, held it at 3200 K for 4.5 ps, cooled it to 1400 K in 9 ps and then to 100 K, and relaxed it. r²SCAN at 500 eV (PAW, Γ point, dipole correction) then relaxed it for up to 12 steps, towards 0.12 eV/Å. Atoms tagged 0 stayed where the potentials put them, and those tagged 2 moved as one body. The undoped stacks' and crystalline oxides' values were calculated beforehand in the DFT code, with the same PAW files. A threshold shift is the vacuum step of a blank, which is the same stack with a layer of HfO₂, less this stack's.", "check_against_measurements": "This method missed its check: for six elements, differences between mean shifts were 0.32 V off, where 0.25 was allowed and predicting no change gives 0.44. That supports a large change's direction, and not its size. The other quantities are unchecked. No measured shift was compared for Ge. No measured shift was compared for Mo.", "limits": "There is no silicon channel, gate metal or fixed charge, and the layer was put at the interface by hand. The potentials have no explicit long-range electrostatics. PET-MAD's energies favour large dipoles more than r²SCAN's do, so it probably exaggerates differences between layers. The slab's free faces can set its gap. The melt's height is fixed by an assumed volume for each oxide, which the added thickness mostly repeats.", "note": "This is one small glass. Its step scatters from glass to glass by 0.6 to 1.2 V, depending on the layer, so only the mean of many is a prediction. A state's shares are as the DFT code divides it among the atoms, and another division would give other shares.", "zero_of_the_shifts": "The blank only adds HfO₂ to HfO₂, which should shift nothing, yet its vacuum step lies 0.26 ± 0.05 V from that of the stack with no layer, for an unknown cause. So the zero of these shifts is unsure by about that much, and those from the blank were mostly more negative than the measured ones. This layer's mean shift is negative from the blank and positive from the stack with no layer, so the calculation doesn't show which way it moves a threshold.", "threshold_shift_of_all_cells_V": {"mean": -0.179, "standard_error": 0.084, "cells": 123, "mean_from_the_stack_with_no_layer": 0.086}, "r2SCAN": {"vacuum_step_hafnia_less_silica_eV": -0.808, "slab_gap_eV": 2.146, "highest_filled_state_shares": {"Si": 0.0, "O": 0.95, "Hf": 0.05, "Mo": 0.0, "Ge": 0.0}, "lowest_empty_state_shares": {"Si": 0.0, "O": 0.35, "Hf": 0.05, "Mo": 0.6, "Ge": 0.0}, "threshold_shift_V": -0.736, "largest_force_left_eV_per_angstrom": 0.079, "dopants": {"Ge": {"effective_coordination_number": 3.92, "oxygen_bond_angstrom": 1.744, "share_of_its_oxygens_on_Si": 0.12, "share_of_its_oxygens_on_Hf": 0.5}, "Mo": {"effective_coordination_number": 3.99, "oxygen_bond_angstrom": 1.788, "share_of_its_oxygens_on_Si": 0.04, "share_of_its_oxygens_on_Hf": 0.46}}, "Si_O_Si_bridges": 47, "oxygens_on_one_Si": 2, "O_O_bonds": 0}, "structure_from_the_learned_potentials": {"cell_angstrom": [10.5, 10.5, 30.0], "elements": "Si O Si Si Si O O O O Si O O Si O O O O O Si O O Si O O Si Si O Si O Si O O O O Si O O Si O Si O O O Si Si O Si Si Si O Si O O O Si O O O O O O O O Si O O O O O Si O O Hf O Hf O O O O O O Hf O O O Hf Hf O Hf O O Hf Hf Hf O O Hf O Hf O O Hf Hf Hf O Hf O O O Hf O O Hf Hf Hf O O O O O O Hf O O Hf O O O O O O O O O O Hf O O Hf Hf O O O O O Mo O O Ge O O O O O Ge O O O Mo Mo Mo O Mo O O O O Mo O O O O O O", "tags": "000010011100010000011100110110011101101110000110110000111001101111001000221212122212212122222111211121122122221122122121122111222221111112111111111111111111111111111111111111", "positions_angstrom": [[8.664, 9.329, 6.061], [10.185, 8.838, 6.0], [7.684, 6.596, 5.914], [7.259, 2.282, 8.34], [7.839, 8.977, 11.458], [2.057, 10.131, 5.982], [5.978, 1.662, 7.546], [2.615, 5.606, 11.073], [4.526, 7.31, 11.755], [2.77, 2.375, 8.905], [9.453, 3.037, 5.067], [3.985, 9.291, 7.457], [4.941, 5.082, 6.087], [0.328, 0.197, 9.634], [10.035, 4.465, 7.316], [1.264, 8.725, 8.046], [8.048, 9.364, 7.581], [1.68, 3.224, 8.113], [7.469, 8.053, 8.38], [3.685, 9.646, 12.54], [3.61, 7.272, 9.273], [2.117, 9.634, 12.065], [6.226, 5.941, 5.571], [8.746, 0.332, 5.45], [5.25, 4.324, 8.984], [3.932, 6.352, 10.569], [8.416, 2.32, 7.224], [8.346, 1.504, 11.028], [4.152, 3.152, 9.163], [5.539, 1.998, 6.0], [4.389, 0.881, 5.73], [0.164, 6.179, 12.035], [10.492, 8.126, 10.29], [7.75, 1.369, 9.543], [3.386, 0.126, 6.771], [2.064, 2.077, 10.324], [0.496, 4.877, 9.777], [2.026, 5.938, 5.934], [8.405, 10.486, 11.555], [4.855, 8.92, 11.642], [6.754, 3.724, 8.9], [6.88, 1.986, 5.078], [7.811, 8.13, 5.313], [4.512, 8.522, 8.758], [0.859, 4.606, 8.23], [9.871, 2.086, 11.067], [0.755, 1.269, 10.814], [1.22, 8.806, 6.424], [1.097, 5.102, 11.268], [5.112, 5.3, 10.255], [9.922, 4.499, 5.687], [8.8, 5.603, 5.292], [1.813, 5.718, 7.535], [5.887, 7.891, 8.24], [10.41, 7.752, 11.885], [1.034, 3.841, 12.276], [6.373, 9.061, 12.171], [4.932, 5.23, 7.691], [3.539, 5.602, 5.469], [2.266, 9.277, 10.468], [1.291, 0.522, 12.159], [0.9, 5.006, 5.171], [4.857, 9.414, 10.09], [0.94, 9.195, 9.53], [7.753, 8.303, 9.968], [8.89, 8.095, 12.335], [4.967, 3.49, 5.776], [1.839, 7.519, 5.681], [1.122, 8.505, 12.69], [8.409, 1.913, 5.653], [7.998, 6.759, 7.528], [3.024, 1.074, 8.015], [6.231, 5.22, 23.407], [7.343, 3.47, 23.117], [4.51, 10.488, 20.813], [10.064, 10.468, 22.919], [0.829, 3.538, 19.344], [7.673, 1.721, 24.931], [5.649, 7.761, 14.616], [4.864, 1.717, 24.883], [10.063, 3.463, 22.915], [3.567, 10.467, 24.506], [7.088, 5.004, 17.759], [2.094, 10.466, 23.114], [7.344, 10.472, 23.117], [1.973, 8.672, 19.579], [0.979, 1.717, 23.396], [5.972, 5.328, 21.202], [0.981, 8.717, 23.399], [2.422, 8.718, 24.928], [2.422, 1.72, 24.922], [8.819, 3.467, 24.504], [0.981, 5.216, 23.397], [9.888, 3.356, 20.744], [8.657, 1.681, 21.1], [0.608, 10.494, 19.116], [6.232, 8.721, 23.405], [1.939, 0.048, 15.655], [9.763, 6.932, 20.768], [10.295, 1.318, 17.006], [4.815, 10.47, 22.923], [4.499, 6.99, 20.855], [2.004, 5.222, 19.772], [8.818, 10.47, 24.506], [7.675, 5.218, 24.933], [2.084, 1.805, 19.515], [10.116, 1.718, 24.875], [4.865, 5.219, 24.881], [2.093, 6.967, 23.115], [6.228, 1.72, 23.406], [8.692, 8.702, 20.965], [6.258, 3.554, 19.526], [3.567, 6.966, 24.507], [3.565, 3.467, 24.506], [9.826, 10.454, 20.737], [10.062, 6.966, 22.915], [4.865, 8.717, 24.878], [5.981, 8.675, 21.198], [2.422, 5.217, 24.927], [3.415, 5.225, 21.234], [5.93, 1.712, 21.273], [8.821, 6.968, 24.507], [7.675, 8.724, 24.932], [0.726, 1.679, 21.178], [4.637, 3.5, 20.816], [3.455, 1.786, 21.023], [4.814, 6.968, 22.922], [10.117, 5.216, 24.872], [4.814, 3.468, 22.923], [2.094, 3.469, 23.11], [10.117, 8.713, 24.875], [5.51, 5.141, 15.584], [0.694, 8.749, 21.213], [5.846, 6.873, 19.258], [3.103, 10.456, 19.326], [7.186, 8.832, 19.517], [0.608, 5.179, 21.308], [7.343, 6.971, 23.122], [7.214, 1.632, 19.611], [6.545, 3.389, 16.353], [3.441, 8.716, 21.102], [8.399, 10.441, 19.231], [5.891, 0.003, 19.349], [0.643, 6.861, 19.388], [3.489, 5.868, 13.931], [5.144, 6.013, 14.118], [8.617, 3.567, 16.079], [4.66, 10.396, 15.822], [7.208, 3.613, 13.135], [7.338, 2.503, 11.807], [3.124, 6.915, 19.339], [6.503, 2.803, 14.468], [6.084, 5.008, 12.878], [1.596, 8.737, 17.582], [9.025, 2.4, 17.288], [8.258, 6.982, 19.25], [4.804, 2.404, 16.737], [4.113, 7.892, 16.952], [5.321, 8.767, 16.203], [0.665, 10.108, 16.868], [10.449, 3.744, 13.845], [8.743, 4.409, 13.361], [7.055, 5.469, 19.45], [3.02, 2.376, 14.706], [3.305, 3.611, 19.283], [8.578, 5.048, 20.615], [7.302, 1.795, 17.426], [3.379, 1.478, 16.078], [0.716, 4.603, 15.076], [6.673, 8.784, 17.332], [8.88, 2.909, 18.972], [2.301, 1.89, 17.427], [9.918, 9.284, 16.107], [10.39, 2.11, 14.246]]}, "structure_after_r2SCAN": {"cell_angstrom": [10.5, 10.5, 30.0], "elements": "Si O Si Si Si O O O O Si O O Si O O O O O Si O O Si O O Si Si O Si O Si O O O O Si O O Si O Si O O O Si Si O Si Si Si O Si O O O Si O O O O O O O O Si O O O O O Si O O Hf O Hf O O O O O O Hf O O O Hf Hf O Hf O O Hf Hf Hf O O Hf O Hf O O Hf Hf Hf O Hf O O O Hf O O Hf Hf Hf O O O O O O Hf O O Hf O O O O O O O O O O Hf O O Hf Hf O O O O O Mo O O Ge O O O O O Ge O O O Mo Mo Mo O Mo O O O O Mo O O O O O O", "tags": "000010011100010000011100110110011101101110000110110000111001101111001000221212122212212122222111211121122122221122122121122111222221111112111111111111111111111111111111111111", "positions_angstrom": [[8.664, 9.329, 6.061], [10.185, 8.838, 6.0], [7.684, 6.596, 5.914], [7.259, 2.282, 8.34], [7.855, 8.917, 11.458], [2.057, 10.131, 5.982], [5.978, 1.662, 7.546], [2.612, 5.582, 11.056], [4.49, 7.306, 11.742], [2.772, 2.374, 8.904], [9.453, 3.037, 5.067], [3.985, 9.291, 7.457], [4.941, 5.082, 6.087], [0.334, 0.159, 9.639], [10.035, 4.465, 7.316], [1.264, 8.725, 8.046], [8.048, 9.364, 7.581], [1.68, 3.224, 8.113], [7.469, 8.053, 8.38], [3.709, 9.634, 12.54], [3.609, 7.264, 9.255], [2.145, 9.593, 12.069], [6.226, 5.941, 5.571], [8.746, 0.332, 5.45], [5.251, 4.327, 8.988], [3.923, 6.348, 10.563], [8.416, 2.32, 7.224], [8.378, 1.44, 11.012], [4.151, 3.154, 9.159], [5.539, 1.998, 6.0], [4.389, 0.881, 5.73], [0.167, 6.124, 12.052], [10.521, 8.071, 10.291], [7.766, 1.363, 9.531], [3.386, 0.126, 6.771], [2.072, 2.05, 10.316], [0.494, 4.845, 9.785], [2.026, 5.938, 5.934], [8.44, 10.417, 11.511], [4.869, 8.89, 11.644], [6.755, 3.721, 8.9], [6.88, 1.986, 5.078], [7.811, 8.13, 5.313], [4.512, 8.522, 8.758], [0.859, 4.606, 8.23], [9.893, 2.04, 11.077], [0.777, 1.226, 10.813], [1.22, 8.806, 6.424], [1.105, 5.059, 11.279], [5.114, 5.3, 10.26], [9.922, 4.499, 5.687], [8.8, 5.603, 5.292], [1.813, 5.718, 7.535], [5.887, 7.891, 8.24], [10.432, 7.7, 11.888], [1.085, 3.793, 12.288], [6.391, 9.004, 12.173], [4.932, 5.23, 7.691], [3.539, 5.602, 5.469], [2.28, 9.25, 10.467], [1.316, 0.478, 12.151], [0.9, 5.006, 5.171], [4.87, 9.406, 10.092], [0.95, 9.16, 9.54], [7.771, 8.253, 9.965], [8.913, 8.047, 12.336], [4.967, 3.49, 5.776], [1.839, 7.519, 5.681], [1.151, 8.454, 12.678], [8.409, 1.913, 5.653], [7.998, 6.759, 7.528], [3.024, 1.074, 8.015], [6.274, 4.621, 23.524], [7.386, 2.871, 23.234], [4.572, 9.892, 20.925], [10.107, 9.869, 23.036], [0.903, 2.938, 19.472], [7.716, 1.122, 25.048], [5.793, 7.387, 14.741], [4.907, 1.119, 25.0], [10.106, 2.864, 23.032], [3.61, 9.868, 24.623], [7.192, 4.444, 17.894], [2.138, 9.868, 23.231], [7.387, 9.874, 23.234], [2.034, 8.076, 19.686], [1.022, 1.118, 23.513], [6.039, 4.731, 21.316], [1.024, 8.119, 23.516], [2.465, 8.12, 25.046], [2.465, 1.121, 25.039], [8.862, 2.869, 24.621], [1.024, 4.617, 23.514], [9.957, 2.756, 20.862], [8.701, 1.093, 21.221], [0.677, 9.933, 19.206], [6.275, 8.123, 23.522], [2.144, -0.52, 15.798], [9.829, 6.35, 20.886], [10.343, 0.701, 17.019], [4.858, 9.872, 23.04], [4.555, 6.409, 20.966], [2.074, 4.626, 19.884], [8.861, 9.871, 24.623], [7.718, 4.62, 25.05], [2.143, 1.198, 19.64], [10.159, 1.12, 24.992], [4.908, 4.62, 24.999], [2.136, 6.369, 23.232], [6.271, 1.122, 23.523], [8.748, 8.128, 21.104], [6.329, 2.98, 19.645], [3.61, 6.368, 24.624], [3.608, 2.869, 24.623], [9.886, 9.872, 20.85], [10.105, 6.368, 23.032], [4.908, 8.118, 24.996], [6.026, 8.076, 21.315], [2.465, 4.618, 25.045], [3.475, 4.634, 21.339], [5.981, 1.12, 21.372], [8.864, 6.369, 24.624], [7.718, 8.125, 25.05], [0.778, 1.079, 21.293], [4.693, 2.892, 20.934], [3.503, 1.183, 21.144], [4.857, 6.369, 23.039], [10.16, 4.617, 24.989], [4.857, 2.869, 23.041], [2.137, 2.87, 23.228], [10.16, 8.114, 24.992], [5.542, 4.684, 15.738], [0.744, 8.168, 21.315], [5.911, 6.276, 19.37], [3.18, 9.863, 19.42], [7.266, 8.229, 19.658], [0.663, 4.587, 21.416], [7.386, 6.372, 23.24], [7.282, 1.03, 19.712], [6.654, 2.917, 16.489], [3.486, 8.125, 21.211], [8.468, 9.846, 19.345], [5.958, -0.595, 19.463], [0.707, 6.28, 19.513], [3.596, 5.591, 14.002], [5.237, 5.644, 14.318], [8.718, 3.016, 16.223], [4.842, 9.985, 15.979], [7.307, 3.372, 13.261], [7.376, 2.397, 11.838], [3.194, 6.328, 19.441], [6.616, 2.49, 14.547], [6.19, 4.772, 13.011], [1.626, 8.135, 17.692], [9.095, 1.796, 17.386], [8.324, 6.4, 19.402], [4.893, 1.956, 16.836], [4.228, 7.499, 17.094], [5.464, 8.344, 16.354], [0.792, 9.53, 16.929], [10.584, 3.537, 13.899], [8.836, 4.164, 13.531], [7.111, 4.867, 19.604], [3.079, 1.877, 14.836], [3.382, 3.009, 19.403], [8.638, 4.445, 20.719], [7.358, 1.247, 17.521], [3.478, 1.002, 16.209], [0.829, 4.334, 15.178], [6.829, 8.263, 17.456], [8.992, 2.256, 19.085], [2.375, 1.372, 17.546], [10.14, 8.707, 16.037], [10.585, 1.889, 14.226]]}, "run_times": ["melt and quench of 2 cells with the learned potential PET-MAD, 64 runs (174 atoms): 3,781 to 7,024 s each on 4 vCPUs (AMD EPYC, Intel Xeon).", "r²SCAN relaxation, 128 runs (174 atoms): 132 to 1,080 s each on 16 vCPUs (AMD EPYC, Intel Xeon).", "HSE06 single point, 3 runs (174 atoms): 662 to 1,084 s each on 16 vCPUs (AMD EPYC, Intel Xeon)."]}